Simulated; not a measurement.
{"material": "amorphous SiO₂/largely crystalline HfO₂ with an oxide layer of 50% Sn and 50% Te", "family": "dipole layers between amorphous silica and largely crystalline hafnia", "design": {"dopant": "Sn", "codopant": "Te", "share": 50}, "added_cations_1e14_per_cm2": {"Sn": 3.63, "Te": 3.63}, "method": "Learned potentials made this structure. NEP89 quenched the two films, and PET-MAD relaxed them, and then, with every mass set to 25 u, melted the middle of the stack at 5000 K, held it at 3200 K for 4.5 ps, cooled it to 1400 K in 9 ps and then to 100 K, and relaxed it. r²SCAN at 500 eV (PAW, Γ point, dipole correction) then relaxed it for up to 12 steps, towards 0.12 eV/Å. Atoms tagged 0 stayed where the potentials put them, and those tagged 2 moved as one body. The undoped stacks' and crystalline oxides' values were calculated beforehand in the DFT code, with the same PAW files. A threshold shift is the vacuum step of a blank, which is the same stack with a layer of HfO₂, less this stack's.", "check_against_measurements": "This method missed its check: for six elements, differences between mean shifts were 0.32 V off, where 0.25 was allowed and predicting no change gives 0.44. That supports a large change's direction, and not its size. The other quantities are unchecked. No measured shift was compared for Sn. No measured shift was compared for Te.", "limits": "There is no silicon channel, gate metal or fixed charge, and the layer was put at the interface by hand. The potentials have no explicit long-range electrostatics. PET-MAD's energies favour large dipoles more than r²SCAN's do, so it probably exaggerates differences between layers. The slab's free faces can set its gap. The melt's height is fixed by an assumed volume for each oxide, which the added thickness mostly repeats.", "note": "This is one small glass. Its step scatters from glass to glass by 0.6 to 1.2 V, depending on the layer, so only the mean of many is a prediction. A state's shares are as the DFT code divides it among the atoms, and another division would give other shares.", "zero_of_the_shifts": "The blank only adds HfO₂ to HfO₂, which should shift nothing, yet its vacuum step lies 0.26 ± 0.05 V from that of the stack with no layer, for an unknown cause. So the zero of these shifts is unsure by about that much, and those from the blank were mostly more negative than the measured ones.", "threshold_shift_of_all_cells_V": {"mean": -0.39, "standard_error": 0.078, "cells": 126, "mean_from_the_stack_with_no_layer": -0.134}, "r2SCAN": {"vacuum_step_hafnia_less_silica_eV": -0.789, "slab_gap_eV": 1.823, "highest_filled_state_shares": {"Si": 0.0, "O": 0.77, "Hf": 0.02, "Te": 0.19, "Sn": 0.01}, "lowest_empty_state_shares": {"Si": 0.0, "O": 0.54, "Hf": 0.07, "Te": 0.0, "Sn": 0.38}, "threshold_shift_V": -1.006, "largest_force_left_eV_per_angstrom": 0.101, "dopants": {"Sn": {"effective_coordination_number": 4.89, "oxygen_bond_angstrom": 2.038, "share_of_its_oxygens_on_Si": 0.12, "share_of_its_oxygens_on_Hf": 0.71}, "Te": {"effective_coordination_number": 2.99, "oxygen_bond_angstrom": 1.902, "share_of_its_oxygens_on_Si": 0.0, "share_of_its_oxygens_on_Hf": 0.73}}, "Si_O_Si_bridges": 47, "oxygens_on_one_Si": 2, "O_O_bonds": 0}, "structure_from_the_learned_potentials": {"cell_angstrom": [10.5, 10.5, 30.0], "elements": "Si O O Si O O Si O O O O O O O O O O O Si Si O Si O O O O Si Si O O Si O O Si Si O Si O Si Si O O O O Si Si O O O O O O O Si Si O O O Si Si Si O O Si O O O Si O O O Si O O O O Hf O O O O Hf O O O O Hf O O O O O O Hf O Hf O O Hf O O O O Hf Hf Hf Hf Hf O Hf Hf Hf Hf O Hf Hf Hf O Hf O O O O Hf O Hf O O O O O O O O O O Hf O O Hf O Hf O O O Te O O O Sn O Sn O Te O Te O O O Sn O O O Sn O Te O O", "tags": "001001101000110110010000100110111011001001111000011011011100100101110101111211211112112222121222212212221121211121221122111221112212122211222112111111111111111111111111", "positions_angstrom": [[9.808, 4.388, 6.197], [6.827, 3.411, 7.991], [9.788, 6.817, 12.344], [0.954, 9.727, 6.644], [6.502, 7.398, 5.648], [4.908, 6.728, 10.059], [3.004, 4.51, 9.354], [2.878, 5.903, 8.553], [8.433, 7.297, 10.036], [0.759, 0.532, 5.659], [5.803, 4.938, 6.2], [9.678, 7.114, 7.652], [5.399, 5.551, 12.402], [4.504, 1.45, 11.782], [9.866, 4.404, 7.812], [3.022, 8.322, 9.463], [9.77, 1.199, 12.129], [4.779, 7.23, 7.485], [6.358, 0.833, 6.632], [8.739, 0.209, 11.377], [8.28, 4.0, 5.803], [10.03, 7.358, 6.089], [0.396, 3.266, 5.704], [7.738, 0.859, 7.531], [6.249, 4.537, 10.184], [0.888, 8.255, 5.963], [6.811, 3.658, 6.394], [10.403, 8.341, 12.402], [3.1, 9.893, 11.576], [4.859, 0.7, 7.348], [0.019, 4.108, 9.273], [3.3, 7.304, 11.961], [2.688, 0.686, 17.215], [3.263, 0.778, 7.783], [5.81, 3.366, 9.193], [3.29, 4.837, 10.934], [3.914, 7.117, 8.829], [10.159, 9.804, 7.666], [6.078, 1.697, 11.496], [6.037, 6.415, 6.844], [4.265, 3.652, 8.81], [2.973, 2.189, 14.409], [6.099, 1.95, 9.896], [1.601, 3.8, 9.114], [4.228, 6.092, 11.405], [0.844, 1.93, 6.509], [7.196, 6.24, 8.002], [6.655, 10.052, 5.651], [10.175, 5.834, 5.522], [1.812, 1.699, 11.37], [10.183, 5.424, 10.156], [2.39, 1.992, 7.072], [1.0, 8.451, 11.21], [3.17, 0.903, 11.016], [7.415, 8.677, 6.046], [9.139, 9.279, 12.021], [10.097, 2.911, 10.299], [3.279, 0.91, 9.396], [9.21, 0.554, 8.178], [8.287, 7.394, 8.42], [0.332, 2.321, 11.649], [6.299, 2.237, 5.788], [8.869, 8.301, 5.401], [2.605, 8.472, 11.042], [10.222, 1.77, 7.709], [8.021, 5.225, 11.848], [7.183, 0.541, 11.776], [6.555, 4.585, 11.749], [7.6, 8.695, 7.688], [8.972, 0.297, 9.766], [2.43, 9.941, 7.312], [9.07, 6.162, 11.043], [7.798, 2.486, 16.923], [2.537, 0.215, 20.97], [5.971, 5.455, 20.94], [6.206, 9.104, 24.588], [4.258, 4.431, 19.872], [2.438, 7.824, 20.5], [2.708, 9.107, 24.589], [4.877, 0.463, 15.705], [2.122, 4.848, 18.818], [9.435, 7.614, 17.725], [10.482, 7.851, 19.618], [4.453, 6.701, 22.585], [2.183, 3.668, 16.365], [7.726, 6.704, 18.434], [4.451, 2.704, 24.161], [9.704, 6.665, 24.546], [0.955, 9.426, 22.776], [2.705, 3.852, 24.599], [9.812, 5.492, 20.957], [6.202, 1.411, 24.532], [4.573, 6.474, 19.053], [2.705, 0.041, 23.056], [0.947, 1.456, 22.576], [6.207, 0.042, 23.059], [4.451, 1.451, 22.576], [10.328, 4.494, 15.52], [9.706, 0.046, 23.062], [9.706, 9.109, 24.594], [5.499, 2.817, 20.36], [4.456, 9.424, 22.77], [7.955, 1.455, 22.58], [4.456, 7.958, 24.166], [9.655, 0.726, 18.036], [7.844, 9.783, 20.286], [0.952, 2.704, 24.166], [6.818, 2.742, 18.819], [6.2, 3.852, 24.589], [0.72, 4.173, 17.592], [1.097, 6.121, 20.115], [7.867, 5.922, 20.31], [7.958, 7.958, 24.167], [6.2, 0.172, 20.999], [6.203, 5.292, 23.065], [2.703, 5.293, 23.072], [4.678, 7.712, 20.541], [7.045, 5.168, 16.076], [0.955, 7.96, 24.171], [9.703, 1.413, 24.537], [0.499, 8.312, 13.896], [4.373, 9.437, 19.472], [9.128, 7.226, 15.833], [9.705, 5.295, 23.073], [7.958, 6.704, 22.584], [5.855, 6.24, 17.388], [9.716, 10.068, 21.047], [8.569, 9.429, 18.408], [7.956, 4.178, 22.779], [7.959, 9.426, 22.774], [2.8, 5.33, 21.049], [2.705, 6.665, 24.542], [1.435, 6.812, 16.274], [2.701, 1.41, 24.527], [0.954, 4.179, 22.784], [6.208, 6.662, 24.537], [4.622, 9.804, 17.399], [0.123, 2.714, 18.94], [4.45, 4.175, 22.774], [7.953, 2.706, 24.166], [9.702, 3.855, 24.598], [4.506, 0.992, 20.266], [0.751, 0.334, 19.225], [0.951, 6.706, 22.588], [0.17, 9.464, 17.115], [7.478, 3.518, 15.348], [0.47, 3.37, 12.85], [3.042, 8.792, 16.526], [0.122, 1.409, 16.358], [1.526, 3.689, 14.487], [10.34, 5.837, 18.266], [1.068, 9.259, 20.469], [3.071, 2.614, 20.098], [4.141, 2.197, 15.975], [5.416, 4.24, 18.165], [1.417, 10.434, 16.017], [5.294, 1.098, 18.394], [1.797, 5.62, 13.965], [6.545, 3.057, 12.293], [0.074, 6.441, 14.788], [5.687, 2.993, 14.947], [4.216, 6.045, 16.16], [5.743, 8.233, 17.093], [1.285, 1.905, 20.39], [7.928, 4.162, 19.495], [3.033, 7.214, 15.324], [6.726, 8.069, 20.491], [8.123, 1.197, 19.307]]}, "structure_after_r2SCAN": {"cell_angstrom": [10.5, 10.5, 30.0], "elements": "Si O O Si O O Si O O O O O O O O O O O Si Si O Si O O O O Si Si O O Si O O Si Si O Si O Si Si O O O O Si Si O O O O O O O Si Si O O O Si Si Si O O Si O O O Si O O O Si O O O O Hf O O O O Hf O O O O Hf O O O O O O Hf O Hf O O Hf O O O O Hf Hf Hf Hf Hf O Hf Hf Hf Hf O Hf Hf Hf O Hf O O O O Hf O Hf O O O O O O O O O O Hf O O Hf O Hf O O O Te O O O Sn O Sn O Te O Te O O O Sn O O O Sn O Te O O", "tags": "001001101000110110010000100110111011001001111000011011011100100101110101111211211112112222121222212212221121211121221122111221112212122211222112111111111111111111111111", "positions_angstrom": [[9.808, 4.388, 6.197], [6.827, 3.411, 7.991], [9.762, 6.976, 12.32], [0.954, 9.727, 6.644], [6.502, 7.398, 5.648], [4.902, 6.723, 10.051], [3.001, 4.512, 9.357], [2.878, 5.903, 8.553], [8.406, 7.324, 10.031], [0.759, 0.532, 5.659], [5.803, 4.938, 6.2], [9.678, 7.114, 7.652], [5.377, 5.611, 12.388], [4.456, 1.468, 11.788], [9.866, 4.404, 7.812], [3.067, 8.368, 9.412], [9.726, 1.286, 12.15], [4.779, 7.23, 7.485], [6.358, 0.833, 6.632], [8.696, 0.328, 11.359], [8.28, 4.0, 5.803], [10.03, 7.358, 6.089], [0.396, 3.266, 5.704], [7.738, 0.859, 7.531], [6.271, 4.563, 10.18], [0.888, 8.255, 5.963], [6.811, 3.658, 6.394], [10.393, 8.494, 12.212], [3.0, 9.935, 11.556], [4.859, 0.7, 7.348], [0.008, 4.154, 9.291], [3.261, 7.36, 11.889], [2.699, 1.324, 17.112], [3.263, 0.778, 7.783], [5.814, 3.392, 9.199], [3.282, 4.851, 10.935], [3.914, 7.117, 8.829], [10.159, 9.804, 7.666], [6.026, 1.748, 11.513], [6.037, 6.415, 6.844], [4.265, 3.652, 8.81], [3.15, 2.981, 14.294], [6.064, 1.979, 9.911], [1.587, 3.824, 9.118], [4.197, 6.128, 11.398], [0.844, 1.93, 6.509], [7.196, 6.24, 8.002], [6.655, 10.052, 5.651], [10.175, 5.834, 5.522], [1.779, 1.779, 11.397], [10.165, 5.479, 10.166], [2.39, 1.992, 7.072], [0.948, 8.477, 10.977], [3.113, 0.952, 11.017], [7.415, 8.677, 6.046], [9.086, 9.362, 11.873], [10.088, 2.987, 10.346], [3.243, 0.941, 9.396], [9.21, 0.554, 8.178], [8.287, 7.394, 8.42], [0.305, 2.413, 11.715], [6.299, 2.237, 5.788], [8.869, 8.301, 5.401], [2.565, 8.516, 10.958], [10.222, 1.77, 7.709], [8.003, 5.292, 11.878], [7.145, 0.609, 11.785], [6.536, 4.636, 11.754], [7.6, 8.695, 7.688], [8.954, 0.408, 9.759], [2.43, 9.941, 7.312], [9.058, 6.225, 11.066], [8.008, 3.247, 16.899], [2.459, 1.175, 20.812], [5.895, 6.484, 20.807], [6.15, 10.113, 24.459], [4.172, 5.365, 19.701], [2.344, 8.807, 20.275], [2.652, 10.116, 24.46], [4.992, 1.298, 15.604], [2.201, 5.798, 18.715], [9.426, 8.564, 17.606], [10.331, 8.823, 19.567], [4.396, 7.71, 22.456], [2.174, 4.37, 16.291], [7.744, 7.638, 18.323], [4.395, 3.712, 24.032], [9.648, 7.674, 24.417], [0.898, 10.435, 22.647], [2.648, 4.861, 24.47], [9.774, 6.477, 20.832], [6.146, 2.42, 24.403], [4.569, 7.396, 18.851], [2.649, 1.05, 22.927], [0.891, 2.465, 22.447], [6.15, 1.051, 22.93], [4.394, 2.46, 22.447], [10.23, 5.154, 15.535], [9.65, 1.054, 22.933], [9.65, 10.118, 24.465], [5.437, 3.75, 20.219], [4.399, 10.433, 22.641], [7.899, 2.464, 22.451], [4.4, 8.966, 24.037], [9.53, 1.702, 17.818], [7.807, 10.766, 20.146], [0.896, 3.712, 24.037], [6.804, 3.694, 18.76], [6.143, 4.861, 24.46], [0.814, 5.14, 17.494], [1.062, 7.119, 19.997], [7.831, 6.928, 20.224], [7.901, 8.967, 24.038], [6.155, 1.138, 20.864], [6.147, 6.301, 22.936], [2.647, 6.302, 22.943], [4.659, 8.581, 20.394], [7.263, 5.915, 16.13], [0.899, 8.969, 24.042], [9.646, 2.422, 24.408], [0.582, 8.71, 13.639], [4.361, 10.331, 19.329], [9.289, 8.005, 15.744], [9.648, 6.304, 22.944], [7.902, 7.713, 22.455], [5.927, 7.098, 17.275], [9.666, 11.063, 20.923], [8.51, 10.431, 18.23], [7.899, 5.187, 22.65], [7.903, 10.435, 22.645], [2.804, 6.369, 20.918], [2.649, 7.674, 24.413], [1.641, 7.362, 16.099], [2.644, 2.419, 24.398], [0.898, 5.188, 22.655], [6.152, 7.671, 24.408], [4.636, 10.62, 17.268], [0.094, 3.719, 18.77], [4.394, 5.184, 22.645], [7.897, 3.715, 24.037], [9.646, 4.864, 24.469], [4.461, 1.904, 20.101], [0.634, 1.313, 19.043], [0.894, 7.715, 22.459], [0.186, 10.292, 17.004], [7.721, 4.324, 15.334], [0.421, 3.436, 12.941], [3.172, 9.482, 16.246], [0.195, 2.207, 16.115], [1.454, 4.179, 14.454], [10.456, 6.859, 18.137], [0.977, 10.25, 20.317], [3.011, 3.542, 19.924], [4.312, 3.04, 15.831], [5.398, 5.129, 18.028], [1.42, 11.208, 15.889], [5.308, 1.983, 18.262], [1.61, 6.011, 13.747], [6.49, 3.11, 12.297], [0.144, 7.021, 14.734], [5.91, 3.801, 14.943], [4.448, 6.847, 15.89], [5.8, 9.092, 16.956], [1.208, 2.858, 20.222], [7.855, 5.154, 19.415], [3.16, 7.936, 15.132], [6.687, 9.026, 20.339], [8.133, 2.166, 19.246]]}, "run_times": ["melt and quench of 2 cells with the learned potential PET-MAD, 64 runs (168 atoms): 2,907 to 5,144 s each on 4 vCPUs (AMD EPYC).", "r²SCAN relaxation, 128 runs (168 atoms): 144 to 926 s each on 16 vCPUs (AMD EPYC, Intel Xeon).", "HSE06 single point, 4 runs (168 atoms): 432 to 620 s each on 16 vCPUs (AMD EPYC)."]}